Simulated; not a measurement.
{"formula": "Cs2KMn(CN)6", "space_group": "P2_1/c", "property": "band gap", "method": {"name": "HSE06, without phonons or spin–orbit coupling", "program": "dft", "known_error": "In our tests on 44 magnetic insulators of 3d metals, HSE06 missed the measured gap, mostly an edge of absorption, by 0.7 eV on average, and was usually too wide."}, "notes": ["Excitations within a partly filled d shell can absorb light far below this gap.", "Coordinates of k are in the reciprocal axes of the conventional cell.", "The remaining notes are on the crystal's structure and ground state.", "r²SCAN can choose the wrong magnetic order, or give one to a crystal that really has none."], "caution": "The crystal's structure or ground state is in some doubt; see the notes after the results.", "values": {"band_gap_eV": 2.66, "gap_type": "direct", "valence_top_at": "Γ", "conduction_bottom_at": "Γ", "least_direct_gap_eV": 2.66}, "structure": {"cell": {"a": 7.67, "b": 8.234, "c": 13.417, "beta": 123.38}, "sites": [["Cs", "4e", 0.2164, 0.0755, 0.7438], ["K", "2a", 0, 0, 0], ["Mn", "2d", 0.5, 0, 0.5], ["C", "4e", 0.2581, 0.1283, 0.4673], ["C", "4e", 0.3299, 0.7002, 0.9554], ["C", "4e", 0.4082, 0.0228, 0.3317], ["N", "4e", 0.1121, 0.2033, 0.4454], ["N", "4e", 0.2263, 0.6838, 0.4273], ["N", "4e", 0.3546, 0.0395, 0.2325]], "relaxed_in": "r²SCAN", "starting_structure": "a measured one from the Crystallography Open Database"}, "ground_state": {"method": "r²SCAN", "program": "dft", "energy_above_hull_meV_per_atom": 135, "band_gap_eV": 0.78, "magnetic_order": "ferromagnetic", "kind_of_order_is_decided_in_this_method": false}, "notes_on_the_results": {"notes": ["Both edges belong to the minority spin.", "The valence bands are as high at the zone-boundary point k = (0, 0.5, 0.5), to within 0.01 eV.", "The remaining notes are on the crystal's structure and ground state.", "The magnetic order is undecided, since the lowest states are too close to rank with confidence. The spins lie 7.7 Å or more apart and hardly couple, so they would be paramagnetic at all but the lowest temperatures."]}, "run_times": {"this_property": ["HSE06 single point with band energies (32 atoms, 12 k-points, bands at 8 k-points, spin-polarised): 1.8 min on 32 vCPUs (AMD EPYC)."]}}